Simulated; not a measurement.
{"formula": "MgTe", "space_group": "F-43m", "property": "shifts of the vibrations at Γ with pressure", "method": {"name": "harmonic modes at Γ, from force constants by displacements in r²SCAN+rVV10, in cells with 2% less and more volume, with the shape and atoms relaxed", "program": "The DFT code, with our own scripts for the modes and their slopes", "known_error": "In our tests on 14 insulators without moments, half of 62 measured slopes, all under 10 cm⁻¹ per GPa, were met within 0.4, and nine in ten within 1.1."}, "notes": ["A Grüneisen parameter is −d ln ν/d ln V, and a slope is that times the frequency over the bulk modulus, both at zero pressure and 0 K.", "Polar modes are taken at their transverse frequencies.", "In our tests, two codes' Grüneisen parameters differed by up to 0.15 for lines above 170 cm⁻¹, and mostly by up to 0.4 for those from 90 to 150, and none under 90 was compared.", "The values leave out spin–orbit coupling.", "The remaining notes are on the crystal's structure and ground state.", "The gap in r²SCAN+rVV10 is typically 20 to 30% too narrow, by our tests.", "With spin–orbit coupling a gap in r²SCAN+rVV10 is usually too narrow, so it needn't be nearer the real one than the gap without."], "structure": {"cell": {"a": 6.441}, "sites": [["Mg", "4a", 0, 0, 0], ["Te", "4c", 0.25, 0.25, 0.25]], "relaxed_in": "r²SCAN+rVV10", "starting_structure": "a calculated one from the Open Quantum Materials Database"}, "values": {"highest_mode_slope_cm-1_per_GPa": 9.5, "highest_mode_gruneisen_parameter": 1.51, "least_gruneisen_parameter_of_modes_from_50_cm-1": 1.51, "modes": [{"frequency_cm-1": 242, "symmetry": "T2", "allowed_in": "Raman and infrared", "gruneisen_parameter": 1.51, "slope_cm-1_per_GPa": 9.5, "kinetic_energy_and_motion": "Mg 84%, Te 16%"}], "bulk_modulus_GPa": 39}, "ground_state": {"method": "r²SCAN+rVV10", "program": "dft", "energy_above_hull_meV_per_atom": 0, "magnetic_order": "none"}, "notes_on_the_results": {"notes": ["A separate calculation of its harmonic spectrum, by frozen waves, found no imaginary mode at its own wavevectors."]}, "run_times": {"this_property": ["r²SCAN+rVV10 relaxation in a fixed cell, 3 runs (2 atoms, 8×8×8 k-mesh, 1 step): 6 s each on 4 vCPUs (AMD EPYC), summing to 18 s.", "r²SCAN+rVV10 finite-difference Γ-point phonons with their ground state, 3 runs (2 atoms, 5×5×5 k-mesh): 5 to 6 s each on 4 vCPUs (AMD EPYC), summing to 17 s.", "Together these used 2.3 vCPU-minutes."]}}